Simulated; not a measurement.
{"series": "Crystals in Pm-3n with 6 Mo and 2 X in the primitive cell (further candidates)", "what_changes": "the element X, and at times its site or the structure's type", "about": "These values are gathered from the members' own records, and the series may have further members that aren't given here. A pair of members is compared in the methods that have both. The methods disagree on it if two put it in opposite orders, each by more than any stated margin, and it's otherwise too close to tell if one is within that margin. Signs are counted likewise. A percentage is null where the mean size is within the margin. Agreement between methods doesn't show that they're right.", "quantities": [{"quantity": "the mean ρλ at 295 K, in 1e-16 Ω m²", "methods_and_checks": ["Plane-wave PAW DFT, on perfect crystals, each at its functional's own 0 K lattice."], "members": [{"member": "Mo3Ge (space group Pm-3n)", "note": "In HSE06 the program warned of a possible lower state, with a gap or unpaired spins, though true metals can get that warning too. A search of the primitive cell found none.", "r²SCAN": 9.41, "PBEsol": 9.42, "RPBE": 9.66, "r²SCAN with spin–orbit coupling": 9.55, "LAK": 9.37, "TASK": 9.4, "HSE06": 9.45}, {"member": "Mo3Sn (space group Pm-3n)", "note": "In HSE06 the program warned of a possible lower state, with a gap or unpaired spins, though true metals can get that warning too. A search of the primitive cell found none.", "r²SCAN": 9.84, "PBEsol": 9.78, "RPBE": 10.1, "r²SCAN with spin–orbit coupling": 10.0, "LAK": 9.83, "TASK": 9.81, "HSE06": 9.92}, {"member": "Mo3Ir (space group Pm-3n)", "note": "In r²SCAN, PBEsol, RPBE and r²SCAN with spin–orbit coupling the program warned that its phonons hadn't converged with their meshes. Its lattice has imaginary harmonic phonons at 295 K in r²SCAN, PBEsol, RPBE and r²SCAN with spin–orbit coupling, of up to 6.5i meV. Whether the real crystal keeps this structure wasn't calculated. In HSE06 the program warned of a possible lower state, with a gap or unpaired spins, though true metals can get that warning too. A search of the primitive cell found none.", "r²SCAN": 8.97, "PBEsol": 8.12, "RPBE": 8.64, "r²SCAN with spin–orbit coupling": 11.1, "LAK": 10.1, "TASK": 8.95, "HSE06": 10.5}], "agreement": {"margin": 0.05, "all methods": {"on_each_member's_sign": {"agree": 3, "disagree": 0}, "on_each_pair's_order": {"agree": 1, "disagree": 2}}, "PBEsol against r²SCAN": {"on_each_member's_sign": {"agree": 3, "disagree": 0}, "on_each_pair's_order": {"agree": 3, "disagree": 0}, "mean_difference": -0.3, "mean_absolute_difference_as_percent_of_the_mean_size": 3.3, "mean_absolute_difference_in_changes_between_members_as_percent_of_their_mean_size": 98.9}, "RPBE against r²SCAN": {"on_each_member's_sign": {"agree": 3, "disagree": 0}, "on_each_pair's_order": {"agree": 3, "disagree": 0}, "mean_difference": 0.06, "mean_absolute_difference_as_percent_of_the_mean_size": 3.0, "mean_absolute_difference_in_changes_between_members_as_percent_of_their_mean_size": 67.8}, "r²SCAN with spin–orbit coupling against r²SCAN": {"on_each_member's_sign": {"agree": 3, "disagree": 0}, "on_each_pair's_order": {"agree": 1, "disagree": 2}, "mean_difference": 0.81, "mean_absolute_difference_as_percent_of_the_mean_size": 8.6, "mean_absolute_difference_in_changes_between_members_as_percent_of_their_mean_size": 228.7}, "LAK against r²SCAN": {"on_each_member's_sign": {"agree": 3, "disagree": 0}, "on_each_pair's_order": {"agree": 1, "disagree": 2}, "mean_difference": 0.36, "mean_absolute_difference_as_percent_of_the_mean_size": 4.2, "mean_absolute_difference_in_changes_between_members_as_percent_of_their_mean_size": 134.5}, "TASK against r²SCAN": {"on_each_member's_sign": {"agree": 3, "disagree": 0}, "on_each_pair's_order": {"agree": 3, "disagree": 0}, "mean_difference": -0.02, "mean_absolute_difference_as_percent_of_the_mean_size": 0.2, "mean_absolute_difference_in_changes_between_members_as_percent_of_their_mean_size": 2.3}, "HSE06 against r²SCAN": {"on_each_member's_sign": {"agree": 3, "disagree": 0}, "on_each_pair's_order": {"agree": 1, "disagree": 2}, "mean_difference": 0.55, "mean_absolute_difference_as_percent_of_the_mean_size": 5.8, "mean_absolute_difference_in_changes_between_members_as_percent_of_their_mean_size": 171.3}}}, {"quantity": "the bulk's mean phonon-limited resistivity at 295 K, in µΩ cm", "methods_and_checks": ["Plane-wave PAW DFT, on perfect crystals, each at its functional's own 0 K lattice. The linearised Boltzmann equation was solved with harmonic phonons and their couplings from density-functional perturbation theory. It leaves out thermal expansion, anharmonicity, defects, and scattering by other electrons or by spins. A mean resistivity is that of the mean conductivity. A mean free path is the Fermi surface's ρλ over the resistivity, unless it's weighted by the current. This method missed its lab check. At room temperature the main method differed from the measured phonon-limited resistivities of 10 compounds by a factor of 1.6 on average (7 too low). Studies of one compound can differ by 70%. It differed from 16 less certain values, most of which include defects' resistance, by a factor of 1.9 on average (15 too low)."], "members": [{"member": "Mo3Ge (space group Pm-3n)", "r²SCAN": 15.1, "PBEsol": 14.7, "RPBE": 16.9, "r²SCAN with spin–orbit coupling": 15.5}, {"member": "Mo3Sn (space group Pm-3n)", "r²SCAN": 17.7, "PBEsol": 17.1, "RPBE": 19.8, "r²SCAN with spin–orbit coupling": 18.2}, {"member": "Mo3Ir (space group Pm-3n)", "note": "In r²SCAN, PBEsol, RPBE and r²SCAN with spin–orbit coupling the program warned that its phonons hadn't converged with their meshes. Its lattice has imaginary harmonic phonons at 295 K in r²SCAN, PBEsol, RPBE and r²SCAN with spin–orbit coupling, of up to 6.5i meV. Whether the real crystal keeps this structure wasn't calculated."}], "agreement": {"margin": 0.05, "all methods": {"on_each_member's_sign": {"agree": 2, "disagree": 0}, "on_each_pair's_order": {"agree": 1, "disagree": 0}}, "PBEsol against r²SCAN": {"on_each_member's_sign": {"agree": 2, "disagree": 0}, "on_each_pair's_order": {"agree": 1, "disagree": 0}, "mean_difference": -0.5, "mean_absolute_difference_as_percent_of_the_mean_size": 3.0, "mean_absolute_difference_in_changes_between_members_as_percent_of_their_mean_size": 7.7}, "RPBE against r²SCAN": {"on_each_member's_sign": {"agree": 2, "disagree": 0}, "on_each_pair's_order": {"agree": 1, "disagree": 0}, "mean_difference": 1.95, "mean_absolute_difference_as_percent_of_the_mean_size": 11.9, "mean_absolute_difference_in_changes_between_members_as_percent_of_their_mean_size": 11.5}, "r²SCAN with spin–orbit coupling against r²SCAN": {"on_each_member's_sign": {"agree": 2, "disagree": 0}, "on_each_pair's_order": {"agree": 1, "disagree": 0}, "mean_difference": 0.45, "mean_absolute_difference_as_percent_of_the_mean_size": 2.7, "mean_absolute_difference_in_changes_between_members_as_percent_of_their_mean_size": 3.8}}}, {"quantity": "the mean resistivity of a 10 nm square line with diffuse walls at 295 K, in µΩ cm", "methods_and_checks": ["Plane-wave PAW DFT, on perfect crystals, each at its functional's own 0 K lattice. Each film or square line is a flawless single crystal at 295 K, with the bulk's bands, and with walls that are assumed to scatter every electron diffusely. Grain boundaries, liners, surface states and confinement are left out, so the narrowest widths only show that model's limit. It's solved in the relaxation-time approximation, in which each state takes the transport time of the nearest patch of the Fermi surface in the bulk's full Boltzmann solution for scattering by phonons. A mean is over 192 evenly spread orientations, as for long grains in series. This model passed its lab check on elemental metals' films. With diffuse faces the main method differed from 16 measured rises in resistivity of thin single-crystal films, of 6 elemental metals and nearly all from one laboratory, by 39% on average (12 too low), where our limit for passing is 50%, and gave about half of the one magnet's. It differed from 12 less certain values by a factor of 1.5 on average. An earlier study of this model missed a stricter limit on more films. Lines are unchecked. No compound has a firm check."], "members": [{"member": "Mo3Ge (space group Pm-3n)", "r²SCAN": 23.7, "PBEsol": 23.3, "RPBE": 25.7, "r²SCAN with spin–orbit coupling": 24.3}, {"member": "Mo3Sn (space group Pm-3n)", "r²SCAN": 26.6, "PBEsol": 26.0, "RPBE": 28.9, "r²SCAN with spin–orbit coupling": 27.2}], "agreement": {"margin": 0.2, "all methods": {"on_each_member's_sign": {"agree": 2, "disagree": 0}, "on_each_pair's_order": {"agree": 1, "disagree": 0}}, "PBEsol against r²SCAN": {"on_each_member's_sign": {"agree": 2, "disagree": 0}, "on_each_pair's_order": {"agree": 1, "disagree": 0}, "mean_difference": -0.5, "mean_absolute_difference_as_percent_of_the_mean_size": 2.0, "mean_absolute_difference_in_changes_between_members_as_percent_of_their_mean_size": 6.9}, "RPBE against r²SCAN": {"on_each_member's_sign": {"agree": 2, "disagree": 0}, "on_each_pair's_order": {"agree": 1, "disagree": 0}, "mean_difference": 2.15, "mean_absolute_difference_as_percent_of_the_mean_size": 8.5, "mean_absolute_difference_in_changes_between_members_as_percent_of_their_mean_size": 10.3}, "r²SCAN with spin–orbit coupling against r²SCAN": {"on_each_member's_sign": {"agree": 2, "disagree": 0}, "on_each_pair's_order": {"agree": 1, "disagree": 0}, "mean_difference": 0.6, "mean_absolute_difference_as_percent_of_the_mean_size": 2.4, "mean_absolute_difference_in_changes_between_members_as_percent_of_their_mean_size": 0.0}}}]}